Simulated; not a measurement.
{"formula": "Ti4BiSb", "space_group": "I4mm", "property": "electric field gradients and quadrupole couplings", "method": {"name": "r²SCAN", "program": "dft", "known_error": "In our tests on 74 crystals, none a known magnet or with a U, 83 quadrupole couplings lay typically 10% from the measured ones, but small ones can be far off, and in four salts with nearly degenerate d orbitals Fe's Mössbauer splittings were mostly 1.6 to 3 times too large."}, "notes": ["The gradients are for atoms at rest. Vzz is the tensor's principal value of largest size. A coupling is the size of eQVzz/h, for the isotope's tabulated quadrupole moment Q (Stone, IAEA, INDC(NDS)-0833, 2021, and for Bi arXiv:2503.19488). A site's number counts its element's sites in the structure's order. The gradients are calculated with harder PAW data than usual, which can change the gradients at elements other than Bi by about a tenth.", "Spin–orbit coupling is left out, which can move the gradients at and beside Bi and Sb. In our tests it moved some heavy elements' by next to nothing, and Bi's in Bi₂Se₃ by over half.", "The gradients are those of the magnetic state, whose order, uneven filling of the orbitals or slight distortion can give a site a gradient or an asymmetry that the structure's symmetry forbids. Where it makes a site's atoms differ, the largest is given. An NQR line leaves out the hyperfine field of that order, which would split it.", "The remaining notes are on the crystal's structure and ground state.", "r²SCAN can give a metal moments that are too large, or that the real one lacks, and can choose the wrong order."], "caution": "Some of these results are doubtful; see the notes after them.", "values": {"sites": {"Ti1": {"Vzz_1e21_V_per_m2": -4.19, "asymmetry": 0.0, "isotope": "49Ti", "quadrupole_coupling_size_MHz": 25.0, "highest_NQR_line_MHz": 5.36}, "Ti2": {"Vzz_1e21_V_per_m2": -4.89, "asymmetry": 0.0, "isotope": "49Ti", "quadrupole_coupling_size_MHz": 29.2, "highest_NQR_line_MHz": 6.26}, "Ti3": {"Vzz_1e21_V_per_m2": -3.49, "asymmetry": 0.37, "isotope": "49Ti", "quadrupole_coupling_size_MHz": 20.8, "highest_NQR_line_MHz": 4.4}, "Bi": {"Vzz_1e21_V_per_m2": 4.46, "asymmetry": 0.0, "Vzz_axis": "along c (towards a neighbouring Ti)", "isotope": "209Bi", "quadrupole_coupling_size_MHz": 45.5, "highest_NQR_line_MHz": 7.59}, "Sb": {"Vzz_1e21_V_per_m2": -3.3, "asymmetry": 0.0, "isotope": "121Sb", "quadrupole_coupling_size_MHz": 43.3, "highest_NQR_line_MHz": 13.0}}}, "structure": {"cell": {"a": 4.043, "c": 14.608}, "sites": [["Ti", "2a", 0, 0, 0], ["Ti", "2a", 0, 0, 0.3227], ["Ti", "4b", 0, 0.5, 0.1543], ["Bi", "2a", 0, 0, 0.8029], ["Sb", "2a", 0, 0, 0.5156]], "relaxed_in": "r²SCAN", "starting_structure": "a calculated one from the Open Quantum Materials Database"}, "ground_state": {"method": "r²SCAN", "program": "dft", "energy_above_hull_meV_per_atom": 20, "magnetic_order": "ferrimagnetic"}, "notes_on_the_results": {"notes": ["By Löwdin's projections, Bi's p orbital along the axis of Vzz holds 1.33 electrons, and the two across it 1.31 each on average. These counts move charge from anions to cations, so they compare only between sites with like neighbours, and to about 0.03 electron. In our tests an imbalance of under 0.2 electron followed the gradient poorly.", "At Ti1, Ti2, Ti3 and Sb, a coarser mesh of k-points may change the gradient by up to a quarter, or by 0.04 × 10²¹ V/m² where it is small."]}, "run_times": {"this_property": ["r²SCAN single point with electric field gradients, 2 runs (6 atoms, spin-polarised, 800 eV cutoff): 2.0 min (1,728 k-points) and 3.3 min (3,200 k-points) on 16 vCPUs (AMD EPYC).", "r²SCAN single point (6 atoms, 784 k-points, spin-polarised): 1.8 min on 4 vCPUs (AMD EPYC).", "Together these used 91 vCPU-minutes."]}}